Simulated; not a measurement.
{"formula": "MgAg", "space_group": "Pm-3m", "property": "plasma frequency and Fermi velocity", "method": {"name": "r²SCAN", "program": "The DFT code and BoltzTraP2 26.3.1", "known_error": "In our tests on 28 metals, its plasma frequencies missed the measured ones by 13% in the median and were mostly too high, most of all in the magnets Fe and FeSn, at 1.7 and 2.6 times the measured."}, "notes": ["BoltzTraP2 interpolated the bands from 204 irreducible k-points. The sums over the Fermi surface are at 300 K, without spin–orbit coupling. The plasma frequency is Drude's, unscreened. All electrons are taken to have one mean free path λ, which isn't calculated. Correlations that make electrons heavier are left out."], "values": {"plasma_frequency_eV": 8.63, "rms_fermi_velocity_1e5_m_per_s": 13.8, "resistivity_times_mean_free_path_1e-16_ohm_m2": 9.25}, "structure": {"cell": {"a": 3.304}, "sites": [["Mg", "1a", 0, 0, 0], ["Ag", "1b", 0.5, 0.5, 0.5]], "relaxed_in": "r²SCAN", "starting_structure": "a calculated one from the Open Quantum Materials Database"}, "ground_state": {"method": "r²SCAN", "program": "dft", "energy_above_hull_meV_per_atom": 0, "magnetic_order": "none"}, "notes_on_the_results": {"notes": ["On their own k-mesh, these sums have 0.27 states per eV and atom at the Fermi level.", "The remaining notes are on the crystal's structure and ground state.", "The crystal's relaxation began in space group Pmma with 4 atoms in the primitive cell, and ended within 0.03 Å of the higher symmetry of space group Pm-3m."]}, "run_times": {"this_property": ["r²SCAN single point with band energies, 3 runs (2 atoms, 1,372 k-points): from 5 s (bands at 204 k-points) to 7 s (bands at 320 k-points) on 4 vCPUs (AMD EPYC), summing to 18 s.", "BoltzTraP2, band interpolation and Boltzmann transport, 2 runs (2 atoms, 2 bands): 4 s (85 irreducible k-points) and 5 s (204 irreducible k-points) on 4 vCPUs (AMD EPYC).", "Together these used 1.8 vCPU-minutes."]}}